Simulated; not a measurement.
{"fragment": "AlHI2", "formula": "AlHI2", "face": "Al₃Ta(110)", "about": "Part of a network of reactions for the thermal atomic layer deposition of Al3Ta on itself. The slab was cut from the crystal at rev-vdW-DF2's lattice (a = 3.846, c = 8.550 Å), and is 8.1 Å thick, with its lowest 57% of atoms held and Al outermost. In rev-vdW-DF2 it had the lowest surface energy of 23 endings of 9 low-index faces that aren't polar, each in its smallest cell, at chemical potentials midway between those of the film's equilibria with its two neighbouring solids. In rev-vdW-DF2's tests of this slab with Cl, CO and an adatom, a finer k-mesh than the energies' moved an energy of adsorption by up to 0.01 eV (0.7%), a wider cell (where the site was the same) by 0.01 eV (0.6%), and more held layers by 0.04 eV (2.3%), where the percentages are of those energies' mean size.", "method": "Plane-wave PAW DFT. rev-vdW-DF2 made the structures and vibrations, from starts that learned potentials proposed, and r²SCAN+rVV10, optB88-vdW and RPBE are single points on those structures. optB88-vdW is close kin to rev-vdW-DF2, so their agreement shows little, and RPBE has no dispersion, so it binds large fragments too weakly. A star marks what is adsorbed. Each fragment is alone in its cell on a clean face, where a film that grows is crowded and rough. Energies are electronic, with no zero-point energy unless they say so. The slab is Al66Ta18, with its lowest 48 atoms held, in a cell of 1.40 nm² by 25 Å, with a dipole correction. Its k-mesh is 2×2 shifted for structures and 3×3 for energies, which are extrapolated from a Gaussian smearing of 0.2 eV. Each energy had a search for lower electronic states. rev-vdW-DF2's also tested for a magnet, and the other methods have spin only where it found one. Free molecules and solids were relaxed in rev-vdW-DF2 too, in cells and meshes of their own, and each method has one cutoff for them and the slab. Atoms count as bonded within 1.22 times the sum of their covalent radii plus 0.1 Å, and hollows of different stacking aren't told apart. Wavenumbers are with the slab held still, so by the reduced mass the stretch of a bond to one of its atoms is too low, by up to about half where that atom is much the lighter.", "search": "The learned potential PET-MAD relaxed 112 starts, which were made by docking it at random sites. It then tried 64 changes to the lowest. Another learned potential relaxed 144 more starts. DFT relaxed 2 of the proposed structures.", "known_errors": ["Against 9 binding energies of H, O and small molecules on Ru, Rh and Ir, derived from measurements, the mean absolute error was 0.33 eV (29% of the mean size) in rev-vdW-DF2, 0.49 (43%) in r²SCAN+rVV10, 0.33 (29%) in optB88-vdW and 0.29 (25%) in RPBE. In rev-vdW-DF2, all of them were too strong. RPBE's error is mostly that of NH₃ and two alkanes, which it binds too weakly or not at all. In rev-vdW-DF2, 7 differences between them of over 0.2 eV (0.61 on average) were 25% off, and 100% had the right sign. So rev-vdW-DF2 missed our pass mark (0.2 eV and 25%, with differences under 50% off and 85% right in sign). Trends between faces are barely tested. No measured case had a halogen, a precursor or a large ligand, or was on Mo or a compound.", "In all 26 whole reactions that were checked against tabulated enthalpies (of metal halides, carbonyls and RuO₄), all four methods put the way from the gaseous precursor to the film too far uphill, by a mean 1.6 to 1.9 eV a molecule (47% to 57% of the mean size). Their spread doesn't show this error, and how it's shared among the steps is unknown.", "A random 75 early fragments were searched again, about three times as hard and from another seed. In rev-vdW-DF2 that found a state over 0.1 eV lower (3% of a mean formation energy) in 6 of them, by at most 0.8 eV. The larger ones among them had had about 50 to 65 starts on PET-MAD, where later ones have 112."], "first_starts_that_became_something_else_on_PET-MAD": {"AlI2* + H*": 5, "AlHI* + I*": 4, "AlH* + 2 I*": 1}, "adsorption_energy_eV": {"reaction": "AlHI2(g) → AlHI2*", "rev-vdW-DF2": -2.53, "r²SCAN+rVV10": -2.73, "optB88-vdW": -2.48, "RPBE": -1.71, "range": "1.02 eV, 43% of their mean size (0.25 eV without RPBE)", "signs": "agree"}, "formation_energy_eV": {"reaction": "Al(solid) + 2 HI(g) → AlHI2* + 0.5 H2(g)", "rev-vdW-DF2": -3.96, "r²SCAN+rVV10": -4.18, "optB88-vdW": -4.12, "RPBE": -3.16, "range": "1.02 eV, 26% of their mean size (0.22 eV without RPBE)", "signs": "agree"}, "desorption": {"about": "Whole, by detailed balance with an ideal gas, assuming that every collision sticks with no barrier, on 15 sites a nm². It may react sooner. The adsorbate's atoms vibrate harmonically on a rigid slab, with imaginary modes and those under 50 cm⁻¹ raised to that, which understates the entropy of what is loosely bound.", "°C": [200, 300, 400], "rev-vdW-DF2_zero_point_change_on_adsorbing_eV": 0.03, "free_energy_of_adsorption_at_10_Pa_eV": {"rev-vdW-DF2": [-1.15, -0.88, -0.6], "r²SCAN+rVV10": [-1.35, -1.07, -0.8], "optB88-vdW": [-1.1, -0.82, -0.55], "RPBE": [-0.33, -0.05, 0.22]}, "log10_rate_constant_per_s": {"rev-vdW-DF2": [-8.6, -4.1, -0.9], "r²SCAN+rVV10": [-10.7, -5.8, -2.4], "optB88-vdW": [-8.0, -3.6, -0.5], "RPBE": [0.2, 3.2, 5.2], "range": [10.9, 9.0, 7.6], "range_without_RPBE": [2.7, 2.2, 1.9]}}, "in_rev-vdW-DF2": {"bonded": "Al to 3 Al and 1 Ta; H to 1 Al; I to 1 Al (×2)", "bonds_to_the_slab_Å": {"Al1–Al(s)": [2.63, 2.88, 3.0], "Al1–Ta(s)": [2.69], "H2–Al(s)": [1.77], "I3–Al(s)": [2.92], "I4–Al(s)": [2.96]}, "own_bonds_Å": {"Al1–H2": 1.77, "Al1–I3": 2.66, "Al1–I4": 2.66}, "bader_charge_e": -0.94, "bader_charges_e": {"Al1": 1.32, "H2": -0.84, "I3": -0.71, "I4": -0.7}, "work_function_eV": {"clean": 4.01, "with_it": 4.29}, "d_band_centre_of_the_bonded_atoms_when_clean_eV": 0.47, "largest_move_of_a_slab_atom_Å": 0.13, "wavenumbers_cm-1": "23 30 41 63 73 99 210 277 319 589 1135 1261", "poses_and_their_eV_above_it_on_the_structures_mesh": [["Al to 3 Al and 1 Ta; H to 1 Al; I to 1 Al (×2)", 0.0], ["Al to 4 Al and 1 Ta; I to 1 Al (×2)", 0.25]], "structure_Å": "Al1 0.00 0.00 1.42; H2 -1.08 1.36 1.77; I3 -1.09 -1.90 2.94; I4 1.92 1.13 2.88; Ta(s) 0.25 -0.25 -1.24; Al(s) -1.18 1.95 0.10; Al(s) -1.15 -2.42 0.06; Al(s) 1.66 1.91 0.03"}, "run_times": ["a search for a fragment's poses with the learned potential PET-MAD (88 atoms): 465 s on 16 vCPUs (AMD EPYC).", "relaxations with a learned potential, and not DFT (88 atoms): 23 s on one shared H100.", "rev-vdW-DF2 relaxation of a slab, 3 runs (84 to 88 atoms): 35 to 73 s each on 16 vCPUs (AMD EPYC).", "rev-vdW-DF2 single point on a slab, with a search for lower electronic states, 3 runs (84 to 88 atoms): 18 to 254 s each on 16 vCPUs (AMD EPYC, Intel Xeon).", "r²SCAN+rVV10 single point on a slab, with a search for lower electronic states, 2 runs (84 to 88 atoms): 126 to 366 s each on 16 vCPUs (AMD EPYC, Intel Xeon).", "optB88-vdW single point on a slab, with a search for lower electronic states, 2 runs (84 to 88 atoms): 29 to 60 s each on 16 vCPUs (AMD EPYC).", "RPBE single point on a slab, with a search for lower electronic states, 2 runs (84 to 88 atoms): 28 to 32 s each on 16 vCPUs (AMD EPYC).", "rev-vdW-DF2 force constants of an adsorbate by finite differences in the DFT code (88 atoms): 865 s on 16 vCPUs (Intel Xeon)."]}